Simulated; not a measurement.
{"series": "the Si vacancy in a stack of SiO₂ on the polar faces of 4H-SiC (model 4), by its depth at interface 2, the C face, (000-1), of 4H-SiC under SiO₂", "what_changes": "its depth, and with it the local bonds and strain, and the potential of any built-in field, which in a glass is an accident of this small cell", "about": "These values are gathered from the members' own records, and the series may have further members that aren't given here. A pair of members is compared in the methods that have both. The methods disagree on it if two put it in opposite orders, each by more than any stated margin, and it's otherwise too close to tell if one is within that margin. Signs are counted likewise. A percentage is null where the mean size is within the margin. Agreement between methods doesn't show that they're right.", "quantities": [{"quantity": "the level +2/+1, in eV over the valence edge of 4H-SiC", "methods_and_checks": ["Plane-wave PAW DFT, with waves that fade out about a cutoff of 510 eV and end at 561, the one k-point (¼, ¼, ¼) and 0.01 eV of Gaussian smearing. The meta-GGA r²SCAN and the screened hybrid HSE06 each relaxed all the atoms, at a fixed lattice. Each cell is a periodic stack of 200 to 350 atoms or so, and a charge's images are corrected for in a model of layered dielectrics. Each charge has the lowest form that a search found near that site with the charge kept at the defect. Where a level lies outside the stack's gap, one of its charges is only metastable, and may lie several eV over a form that gives its carrier to the bands. A layer's band edges are calculated apart, in the same functional on a k-mesh, and lined up by the potential at its inner atoms. They are the bulk material's, and lack a thin layer's confinement, though a monolayer's are those of the lone sheet. A crystal's have r²SCAN's shift from spin–orbit coupling, which nothing else has, and a glass's lie in the tails of its bands. Against 10 measured levels of dangling bonds at Si and SiC under SiO₂, HSE06 was 0.58 eV off on average (28% of the gap). That failed our check, as it did no better between like cases than predicting no change. On Si its +1/0 levels were on average 0.31 eV too low (28%), and its 0/−1 levels 0.13 eV too high (12%). On SiC those of a C adatom over a second-layer C, which may not be the measured centre, were 2.01 eV too high (62%). On the hollow site, which was tried afterwards, its +1/0 level was 0.43 eV too low (13%), and its 0/−1 level 0.92 eV too high (28%). Against 46 measured levels of main-group defects in bulk crystals, placed in the middle of such stacks' channels, HSE06 gave a value for 43, and was 0.13 eV off on average (7% of the gap). That missed our marks, but beat predicting no change between like cases. Against 24 measured levels of transition metals placed likewise, HSE06 was 0.18 eV off on average (13% of the gap). That passed our check. Against 9 measured levels in insulators, which are less surely assigned, HSE06 gave a value for 7, and was 0.54 eV off on average (8% of the insulator's calculated gap), mostly too low. That missed our marks, but beat predicting no change between like cases. Against 36 measured valence offsets at insulators, HSE06 was 0.73 eV off on average (36% of their size), mostly too low. That missed our marks, but beat predicting no change between like cases. HSE06's isotropic hyperfine couplings were a median of 22% from 9 measured ones. That missed our marks, but beat predicting no change between like cases."], "members": [{"member": "1.3 Å into the 4H-SiC from interface 2, the C face, (000-1), of 4H-SiC under SiO₂ (at Si22, which was bonded to four C)", "note": "In HSE06's charge +2, +1, 0, −1 and −2 a neighbouring C has moved into the vacant site and left its own, which makes another defect. So a level between such a charge and another joins two different defects. In HSE06 these atoms have left their sites in the clean stack, by up to 3.0 Å: in charge +2 and +1, O220; in charge 0, C6 and O220. The energies and levels of such a charge include that rearrangement. In HSE06's charge 0 the defect's rebonding has left Si213 short of a bond, about 4 Å away and 1.0 Å into the amorphous SiO₂ from interface 2, the C face, (000-1), of 4H-SiC under SiO₂. A carrier on such an atom counts as staying at the defect, but the place given doesn't follow it there. In a cell of twice the area, charge +1 relaxed to other bonds, which is part of its change there.", "HSE06": 1.18, "HISS": 1.32, "TASK": 0.95, "r²SCAN": 0.8}, {"member": "3.8 Å into the 4H-SiC from interface 2, the C face, (000-1), of 4H-SiC under SiO₂ (at Si60, which was bonded to four C)", "note": "In HSE06's charge +2, +1 and 0 a neighbouring C has moved into the vacant site and left its own, which makes another defect. So a level between such a charge and another joins two different defects.", "HSE06": 1.27, "HISS": 1.45, "TASK": 0.98, "r²SCAN": 0.86}, {"member": "6.4 Å into the 4H-SiC from interface 2, the C face, (000-1), of 4H-SiC under SiO₂ (at Si86, which was bonded to four C)", "note": "In HSE06's charge +2, +1 and 0 a neighbouring C has moved into the vacant site and left its own, which makes another defect. So a level between such a charge and another joins two different defects.", "HSE06": 1.24, "HISS": 1.4, "TASK": 0.99, "r²SCAN": 0.86}], "agreement": {"margin": 0.05, "HISS against HSE06": {"on_each_member's_sign": {"agree": 3, "disagree": 0}, "on_each_pair's_order": {"agree": 2, "disagree": 0, "too_close_to_tell": 1}, "mean_difference": 0.16, "mean_absolute_difference_as_percent_of_the_mean_size": 13.0, "mean_absolute_difference_in_changes_between_members_as_percent_of_their_mean_size": 44.4}, "TASK against HSE06": {"on_each_member's_sign": {"agree": 3, "disagree": 0}, "on_each_pair's_order": {"agree": 0, "disagree": 0, "too_close_to_tell": 3}, "mean_difference": -0.257, "mean_absolute_difference_as_percent_of_the_mean_size": 20.9, "mean_absolute_difference_in_changes_between_members_as_percent_of_their_mean_size": 66.7}, "r²SCAN against HSE06": {"on_each_member's_sign": {"agree": 3, "disagree": 0}, "on_each_pair's_order": {"agree": 2, "disagree": 0, "too_close_to_tell": 1}, "mean_difference": -0.39, "mean_absolute_difference_as_percent_of_the_mean_size": 31.7, "mean_absolute_difference_in_changes_between_members_as_percent_of_their_mean_size": 33.3}}}, {"quantity": "the level +1/0, in eV over the valence edge of 4H-SiC", "methods_and_checks": ["Plane-wave PAW DFT, with waves that fade out about a cutoff of 510 eV and end at 561, the one k-point (¼, ¼, ¼) and 0.01 eV of Gaussian smearing. The meta-GGA r²SCAN and the screened hybrid HSE06 each relaxed all the atoms, at a fixed lattice. Each cell is a periodic stack of 200 to 350 atoms or so, and a charge's images are corrected for in a model of layered dielectrics. Each charge has the lowest form that a search found near that site with the charge kept at the defect. Where a level lies outside the stack's gap, one of its charges is only metastable, and may lie several eV over a form that gives its carrier to the bands. A layer's band edges are calculated apart, in the same functional on a k-mesh, and lined up by the potential at its inner atoms. They are the bulk material's, and lack a thin layer's confinement, though a monolayer's are those of the lone sheet. A crystal's have r²SCAN's shift from spin–orbit coupling, which nothing else has, and a glass's lie in the tails of its bands. Against 10 measured levels of dangling bonds at Si and SiC under SiO₂, HSE06 was 0.58 eV off on average (28% of the gap). That failed our check, as it did no better between like cases than predicting no change. On Si its +1/0 levels were on average 0.31 eV too low (28%), and its 0/−1 levels 0.13 eV too high (12%). On SiC those of a C adatom over a second-layer C, which may not be the measured centre, were 2.01 eV too high (62%). On the hollow site, which was tried afterwards, its +1/0 level was 0.43 eV too low (13%), and its 0/−1 level 0.92 eV too high (28%). Against 46 measured levels of main-group defects in bulk crystals, placed in the middle of such stacks' channels, HSE06 gave a value for 43, and was 0.13 eV off on average (7% of the gap). That missed our marks, but beat predicting no change between like cases. Against 24 measured levels of transition metals placed likewise, HSE06 was 0.18 eV off on average (13% of the gap). That passed our check. Against 9 measured levels in insulators, which are less surely assigned, HSE06 gave a value for 7, and was 0.54 eV off on average (8% of the insulator's calculated gap), mostly too low. That missed our marks, but beat predicting no change between like cases. Against 36 measured valence offsets at insulators, HSE06 was 0.73 eV off on average (36% of their size), mostly too low. That missed our marks, but beat predicting no change between like cases. HSE06's isotropic hyperfine couplings were a median of 22% from 9 measured ones. That missed our marks, but beat predicting no change between like cases."], "members": [{"member": "1.3 Å into the 4H-SiC from interface 2, the C face, (000-1), of 4H-SiC under SiO₂ (at Si22, which was bonded to four C)", "note": "In HSE06 these two charges are never the lowest together. In HSE06's charge +2, +1, 0, −1 and −2 a neighbouring C has moved into the vacant site and left its own, which makes another defect. So a level between such a charge and another joins two different defects. In HSE06 these atoms have left their sites in the clean stack, by up to 3.0 Å: in charge +2 and +1, O220; in charge 0, C6 and O220. The energies and levels of such a charge include that rearrangement. In HSE06's charge 0 the defect's rebonding has left Si213 short of a bond, about 4 Å away and 1.0 Å into the amorphous SiO₂ from interface 2, the C face, (000-1), of 4H-SiC under SiO₂. A carrier on such an atom counts as staying at the defect, but the place given doesn't follow it there. In a cell of twice the area, charge +1 relaxed to other bonds, which is part of its change there.", "HSE06": 2.49, "HISS": 2.9, "TASK": 2.21, "r²SCAN": 2.15}, {"member": "3.8 Å into the 4H-SiC from interface 2, the C face, (000-1), of 4H-SiC under SiO₂ (at Si60, which was bonded to four C)", "note": "In HSE06's charge +2, +1 and 0 a neighbouring C has moved into the vacant site and left its own, which makes another defect. So a level between such a charge and another joins two different defects.", "HSE06": 2.0, "HISS": 2.23, "TASK": 1.9, "r²SCAN": 1.65}, {"member": "6.4 Å into the 4H-SiC from interface 2, the C face, (000-1), of 4H-SiC under SiO₂ (at Si86, which was bonded to four C)", "note": "In HSE06's charge +2, +1 and 0 a neighbouring C has moved into the vacant site and left its own, which makes another defect. So a level between such a charge and another joins two different defects.", "HSE06": 1.98, "HISS": 2.3, "TASK": 1.78, "r²SCAN": 1.6}], "agreement": {"margin": 0.05, "HISS against HSE06": {"on_each_member's_sign": {"agree": 3, "disagree": 0}, "on_each_pair's_order": {"agree": 2, "disagree": 0, "too_close_to_tell": 1}, "mean_difference": 0.32, "mean_absolute_difference_as_percent_of_the_mean_size": 14.8, "mean_absolute_difference_in_changes_between_members_as_percent_of_their_mean_size": 35.3}, "TASK against HSE06": {"on_each_member's_sign": {"agree": 3, "disagree": 0}, "on_each_pair's_order": {"agree": 2, "disagree": 0, "too_close_to_tell": 1}, "mean_difference": -0.193, "mean_absolute_difference_as_percent_of_the_mean_size": 9.0, "mean_absolute_difference_in_changes_between_members_as_percent_of_their_mean_size": 35.3}, "r²SCAN against HSE06": {"on_each_member's_sign": {"agree": 3, "disagree": 0}, "on_each_pair's_order": {"agree": 2, "disagree": 0, "too_close_to_tell": 1}, "mean_difference": -0.357, "mean_absolute_difference_as_percent_of_the_mean_size": 16.5, "mean_absolute_difference_in_changes_between_members_as_percent_of_their_mean_size": 7.8}}}, {"quantity": "the level +1/−1, in eV over the valence edge of 4H-SiC", "methods_and_checks": ["Plane-wave PAW DFT, with waves that fade out about a cutoff of 510 eV and end at 561, the one k-point (¼, ¼, ¼) and 0.01 eV of Gaussian smearing. The meta-GGA r²SCAN and the screened hybrid HSE06 each relaxed all the atoms, at a fixed lattice. Each cell is a periodic stack of 200 to 350 atoms or so, and a charge's images are corrected for in a model of layered dielectrics. Each charge has the lowest form that a search found near that site with the charge kept at the defect. Where a level lies outside the stack's gap, one of its charges is only metastable, and may lie several eV over a form that gives its carrier to the bands. A layer's band edges are calculated apart, in the same functional on a k-mesh, and lined up by the potential at its inner atoms. They are the bulk material's, and lack a thin layer's confinement, though a monolayer's are those of the lone sheet. A crystal's have r²SCAN's shift from spin–orbit coupling, which nothing else has, and a glass's lie in the tails of its bands. Against 10 measured levels of dangling bonds at Si and SiC under SiO₂, HSE06 was 0.58 eV off on average (28% of the gap). That failed our check, as it did no better between like cases than predicting no change. On Si its +1/0 levels were on average 0.31 eV too low (28%), and its 0/−1 levels 0.13 eV too high (12%). On SiC those of a C adatom over a second-layer C, which may not be the measured centre, were 2.01 eV too high (62%). On the hollow site, which was tried afterwards, its +1/0 level was 0.43 eV too low (13%), and its 0/−1 level 0.92 eV too high (28%). Against 46 measured levels of main-group defects in bulk crystals, placed in the middle of such stacks' channels, HSE06 gave a value for 43, and was 0.13 eV off on average (7% of the gap). That missed our marks, but beat predicting no change between like cases. Against 24 measured levels of transition metals placed likewise, HSE06 was 0.18 eV off on average (13% of the gap). That passed our check. Against 9 measured levels in insulators, which are less surely assigned, HSE06 gave a value for 7, and was 0.54 eV off on average (8% of the insulator's calculated gap), mostly too low. That missed our marks, but beat predicting no change between like cases. Against 36 measured valence offsets at insulators, HSE06 was 0.73 eV off on average (36% of their size), mostly too low. That missed our marks, but beat predicting no change between like cases. HSE06's isotropic hyperfine couplings were a median of 22% from 9 measured ones. That missed our marks, but beat predicting no change between like cases."], "members": [{"member": "1.3 Å into the 4H-SiC from interface 2, the C face, (000-1), of 4H-SiC under SiO₂ (at Si22, which was bonded to four C)", "note": "In HSE06's charge +2, +1, 0, −1 and −2 a neighbouring C has moved into the vacant site and left its own, which makes another defect. So a level between such a charge and another joins two different defects. In HSE06 these atoms have left their sites in the clean stack, by up to 3.0 Å: in charge +2 and +1, O220; in charge 0, C6 and O220. The energies and levels of such a charge include that rearrangement. In HSE06's charge 0 the defect's rebonding has left Si213 short of a bond, about 4 Å away and 1.0 Å into the amorphous SiO₂ from interface 2, the C face, (000-1), of 4H-SiC under SiO₂. A carrier on such an atom counts as staying at the defect, but the place given doesn't follow it there. In a cell of twice the area, charge +1 relaxed to other bonds, which is part of its change there.", "HSE06": 2.43, "HISS": 2.81, "TASK": 2.25, "r²SCAN": 2.03}, {"member": "3.8 Å into the 4H-SiC from interface 2, the C face, (000-1), of 4H-SiC under SiO₂ (at Si60, which was bonded to four C)", "note": "In HSE06's charge +2, +1 and 0 a neighbouring C has moved into the vacant site and left its own, which makes another defect. So a level between such a charge and another joins two different defects.", "HSE06": 2.04, "HISS": 2.13, "TASK": 1.41, "r²SCAN": 1.42}, {"member": "6.4 Å into the 4H-SiC from interface 2, the C face, (000-1), of 4H-SiC under SiO₂ (at Si86, which was bonded to four C)", "note": "In HSE06's charge +2, +1 and 0 a neighbouring C has moved into the vacant site and left its own, which makes another defect. So a level between such a charge and another joins two different defects.", "HSE06": 2.07, "HISS": 2.2, "TASK": 1.37, "r²SCAN": 1.42}], "agreement": {"margin": 0.05, "HISS against HSE06": {"on_each_member's_sign": {"agree": 3, "disagree": 0}, "on_each_pair's_order": {"agree": 2, "disagree": 0, "too_close_to_tell": 1}, "mean_difference": 0.2, "mean_absolute_difference_as_percent_of_the_mean_size": 9.2, "mean_absolute_difference_in_changes_between_members_as_percent_of_their_mean_size": 74.4}, "TASK against HSE06": {"on_each_member's_sign": {"agree": 3, "disagree": 0}, "on_each_pair's_order": {"agree": 2, "disagree": 0, "too_close_to_tell": 1}, "mean_difference": -0.503, "mean_absolute_difference_as_percent_of_the_mean_size": 23.1, "mean_absolute_difference_in_changes_between_members_as_percent_of_their_mean_size": 133.3}, "r²SCAN against HSE06": {"on_each_member's_sign": {"agree": 3, "disagree": 0}, "on_each_pair's_order": {"agree": 2, "disagree": 0, "too_close_to_tell": 1}, "mean_difference": -0.557, "mean_absolute_difference_as_percent_of_the_mean_size": 25.5, "mean_absolute_difference_in_changes_between_members_as_percent_of_their_mean_size": 64.1}}}, {"quantity": "the level 0/−1, in eV over the valence edge of 4H-SiC", "methods_and_checks": ["Plane-wave PAW DFT, with waves that fade out about a cutoff of 510 eV and end at 561, the one k-point (¼, ¼, ¼) and 0.01 eV of Gaussian smearing. The meta-GGA r²SCAN and the screened hybrid HSE06 each relaxed all the atoms, at a fixed lattice. Each cell is a periodic stack of 200 to 350 atoms or so, and a charge's images are corrected for in a model of layered dielectrics. Each charge has the lowest form that a search found near that site with the charge kept at the defect. Where a level lies outside the stack's gap, one of its charges is only metastable, and may lie several eV over a form that gives its carrier to the bands. A layer's band edges are calculated apart, in the same functional on a k-mesh, and lined up by the potential at its inner atoms. They are the bulk material's, and lack a thin layer's confinement, though a monolayer's are those of the lone sheet. A crystal's have r²SCAN's shift from spin–orbit coupling, which nothing else has, and a glass's lie in the tails of its bands. Against 10 measured levels of dangling bonds at Si and SiC under SiO₂, HSE06 was 0.58 eV off on average (28% of the gap). That failed our check, as it did no better between like cases than predicting no change. On Si its +1/0 levels were on average 0.31 eV too low (28%), and its 0/−1 levels 0.13 eV too high (12%). On SiC those of a C adatom over a second-layer C, which may not be the measured centre, were 2.01 eV too high (62%). On the hollow site, which was tried afterwards, its +1/0 level was 0.43 eV too low (13%), and its 0/−1 level 0.92 eV too high (28%). Against 46 measured levels of main-group defects in bulk crystals, placed in the middle of such stacks' channels, HSE06 gave a value for 43, and was 0.13 eV off on average (7% of the gap). That missed our marks, but beat predicting no change between like cases. Against 24 measured levels of transition metals placed likewise, HSE06 was 0.18 eV off on average (13% of the gap). That passed our check. Against 9 measured levels in insulators, which are less surely assigned, HSE06 gave a value for 7, and was 0.54 eV off on average (8% of the insulator's calculated gap), mostly too low. That missed our marks, but beat predicting no change between like cases. Against 36 measured valence offsets at insulators, HSE06 was 0.73 eV off on average (36% of their size), mostly too low. That missed our marks, but beat predicting no change between like cases. HSE06's isotropic hyperfine couplings were a median of 22% from 9 measured ones. That missed our marks, but beat predicting no change between like cases."], "members": [{"member": "1.3 Å into the 4H-SiC from interface 2, the C face, (000-1), of 4H-SiC under SiO₂ (at Si22, which was bonded to four C)", "note": "In HSE06 these two charges are never the lowest together. In HSE06's charge +2, +1, 0, −1 and −2 a neighbouring C has moved into the vacant site and left its own, which makes another defect. So a level between such a charge and another joins two different defects. In HSE06 these atoms have left their sites in the clean stack, by up to 3.0 Å: in charge +2 and +1, O220; in charge 0, C6 and O220. The energies and levels of such a charge include that rearrangement. In HSE06's charge 0 the defect's rebonding has left Si213 short of a bond, about 4 Å away and 1.0 Å into the amorphous SiO₂ from interface 2, the C face, (000-1), of 4H-SiC under SiO₂. A carrier on such an atom counts as staying at the defect, but the place given doesn't follow it there. In a cell of twice the area, charge +1 relaxed to other bonds, which is part of its change there.", "HSE06": 2.37, "HISS": 2.72, "TASK": 2.3, "r²SCAN": 1.91}, {"member": "3.8 Å into the 4H-SiC from interface 2, the C face, (000-1), of 4H-SiC under SiO₂ (at Si60, which was bonded to four C)", "note": "In HSE06's charge +2, +1 and 0 a neighbouring C has moved into the vacant site and left its own, which makes another defect. So a level between such a charge and another joins two different defects.", "HSE06": 2.07, "HISS": 2.03, "TASK": 0.92, "r²SCAN": 1.19}, {"member": "6.4 Å into the 4H-SiC from interface 2, the C face, (000-1), of 4H-SiC under SiO₂ (at Si86, which was bonded to four C)", "note": "In HSE06's charge +2, +1 and 0 a neighbouring C has moved into the vacant site and left its own, which makes another defect. So a level between such a charge and another joins two different defects.", "HSE06": 2.15, "HISS": 2.1, "TASK": 0.96, "r²SCAN": 1.24}], "agreement": {"margin": 0.05, "HISS against HSE06": {"on_each_member's_sign": {"agree": 3, "disagree": 0}, "on_each_pair's_order": {"agree": 3, "disagree": 0}, "mean_difference": 0.0867, "mean_absolute_difference_as_percent_of_the_mean_size": 6.7, "mean_absolute_difference_in_changes_between_members_as_percent_of_their_mean_size": 133.3}, "TASK against HSE06": {"on_each_member's_sign": {"agree": 3, "disagree": 0}, "on_each_pair's_order": {"agree": 2, "disagree": 0, "too_close_to_tell": 1}, "mean_difference": -0.803, "mean_absolute_difference_as_percent_of_the_mean_size": 36.6, "mean_absolute_difference_in_changes_between_members_as_percent_of_their_mean_size": 373.3}, "r²SCAN against HSE06": {"on_each_member's_sign": {"agree": 3, "disagree": 0}, "on_each_pair's_order": {"agree": 2, "disagree": 0, "too_close_to_tell": 1}, "mean_difference": -0.75, "mean_absolute_difference_as_percent_of_the_mean_size": 34.1, "mean_absolute_difference_in_changes_between_members_as_percent_of_their_mean_size": 150.0}}}, {"quantity": "the level −1/−2, in eV over the valence edge of 4H-SiC", "methods_and_checks": ["Plane-wave PAW DFT, with waves that fade out about a cutoff of 510 eV and end at 561, the one k-point (¼, ¼, ¼) and 0.01 eV of Gaussian smearing. The meta-GGA r²SCAN and the screened hybrid HSE06 each relaxed all the atoms, at a fixed lattice. Each cell is a periodic stack of 200 to 350 atoms or so, and a charge's images are corrected for in a model of layered dielectrics. Each charge has the lowest form that a search found near that site with the charge kept at the defect. Where a level lies outside the stack's gap, one of its charges is only metastable, and may lie several eV over a form that gives its carrier to the bands. A layer's band edges are calculated apart, in the same functional on a k-mesh, and lined up by the potential at its inner atoms. They are the bulk material's, and lack a thin layer's confinement, though a monolayer's are those of the lone sheet. A crystal's have r²SCAN's shift from spin–orbit coupling, which nothing else has, and a glass's lie in the tails of its bands. Against 10 measured levels of dangling bonds at Si and SiC under SiO₂, HSE06 was 0.58 eV off on average (28% of the gap). That failed our check, as it did no better between like cases than predicting no change. On Si its +1/0 levels were on average 0.31 eV too low (28%), and its 0/−1 levels 0.13 eV too high (12%). On SiC those of a C adatom over a second-layer C, which may not be the measured centre, were 2.01 eV too high (62%). On the hollow site, which was tried afterwards, its +1/0 level was 0.43 eV too low (13%), and its 0/−1 level 0.92 eV too high (28%). Against 46 measured levels of main-group defects in bulk crystals, placed in the middle of such stacks' channels, HSE06 gave a value for 43, and was 0.13 eV off on average (7% of the gap). That missed our marks, but beat predicting no change between like cases. Against 24 measured levels of transition metals placed likewise, HSE06 was 0.18 eV off on average (13% of the gap). That passed our check. Against 9 measured levels in insulators, which are less surely assigned, HSE06 gave a value for 7, and was 0.54 eV off on average (8% of the insulator's calculated gap), mostly too low. That missed our marks, but beat predicting no change between like cases. Against 36 measured valence offsets at insulators, HSE06 was 0.73 eV off on average (36% of their size), mostly too low. That missed our marks, but beat predicting no change between like cases. HSE06's isotropic hyperfine couplings were a median of 22% from 9 measured ones. That missed our marks, but beat predicting no change between like cases."], "members": [{"member": "1.3 Å into the 4H-SiC from interface 2, the C face, (000-1), of 4H-SiC under SiO₂ (at Si22, which was bonded to four C)", "note": "In HSE06's charge +2, +1, 0, −1 and −2 a neighbouring C has moved into the vacant site and left its own, which makes another defect. So a level between such a charge and another joins two different defects. In HSE06 these atoms have left their sites in the clean stack, by up to 3.0 Å: in charge +2 and +1, O220; in charge 0, C6 and O220. The energies and levels of such a charge include that rearrangement. In HSE06's charge 0 the defect's rebonding has left Si213 short of a bond, about 4 Å away and 1.0 Å into the amorphous SiO₂ from interface 2, the C face, (000-1), of 4H-SiC under SiO₂. A carrier on such an atom counts as staying at the defect, but the place given doesn't follow it there. In a cell of twice the area, charge +1 relaxed to other bonds, which is part of its change there.", "HSE06": 3.51, "HISS": 4.0, "TASK": 3.27, "r²SCAN": 3.14}, {"member": "3.8 Å into the 4H-SiC from interface 2, the C face, (000-1), of 4H-SiC under SiO₂ (at Si60, which was bonded to four C)", "note": "In HSE06's charge +2, +1 and 0 a neighbouring C has moved into the vacant site and left its own, which makes another defect. So a level between such a charge and another joins two different defects.", "HSE06": 2.34, "HISS": 2.74, "TASK": 1.92, "r²SCAN": 1.95}, {"member": "6.4 Å into the 4H-SiC from interface 2, the C face, (000-1), of 4H-SiC under SiO₂ (at Si86, which was bonded to four C)", "note": "In HSE06's charge +2, +1 and 0 a neighbouring C has moved into the vacant site and left its own, which makes another defect. So a level between such a charge and another joins two different defects.", "HSE06": 2.45, "HISS": 2.87, "TASK": 2.03, "r²SCAN": 2.06}], "agreement": {"margin": 0.05, "HISS against HSE06": {"on_each_member's_sign": {"agree": 3, "disagree": 0}, "on_each_pair's_order": {"agree": 3, "disagree": 0}, "mean_difference": 0.437, "mean_absolute_difference_as_percent_of_the_mean_size": 15.8, "mean_absolute_difference_in_changes_between_members_as_percent_of_their_mean_size": 7.7}, "TASK against HSE06": {"on_each_member's_sign": {"agree": 3, "disagree": 0}, "on_each_pair's_order": {"agree": 3, "disagree": 0}, "mean_difference": -0.36, "mean_absolute_difference_as_percent_of_the_mean_size": 13.0, "mean_absolute_difference_in_changes_between_members_as_percent_of_their_mean_size": 15.4}, "r²SCAN against HSE06": {"on_each_member's_sign": {"agree": 3, "disagree": 0}, "on_each_pair's_order": {"agree": 3, "disagree": 0}, "mean_difference": -0.383, "mean_absolute_difference_as_percent_of_the_mean_size": 13.9, "mean_absolute_difference_in_changes_between_members_as_percent_of_their_mean_size": 1.7}}}, {"quantity": "the level −2/−3, in eV over the valence edge of 4H-SiC", "methods_and_checks": ["Plane-wave PAW DFT, with waves that fade out about a cutoff of 510 eV and end at 561, the one k-point (¼, ¼, ¼) and 0.01 eV of Gaussian smearing. The meta-GGA r²SCAN and the screened hybrid HSE06 each relaxed all the atoms, at a fixed lattice. Each cell is a periodic stack of 200 to 350 atoms or so, and a charge's images are corrected for in a model of layered dielectrics. Each charge has the lowest form that a search found near that site with the charge kept at the defect. Where a level lies outside the stack's gap, one of its charges is only metastable, and may lie several eV over a form that gives its carrier to the bands. A layer's band edges are calculated apart, in the same functional on a k-mesh, and lined up by the potential at its inner atoms. They are the bulk material's, and lack a thin layer's confinement, though a monolayer's are those of the lone sheet. A crystal's have r²SCAN's shift from spin–orbit coupling, which nothing else has, and a glass's lie in the tails of its bands. Against 10 measured levels of dangling bonds at Si and SiC under SiO₂, HSE06 was 0.58 eV off on average (28% of the gap). That failed our check, as it did no better between like cases than predicting no change. On Si its +1/0 levels were on average 0.31 eV too low (28%), and its 0/−1 levels 0.13 eV too high (12%). On SiC those of a C adatom over a second-layer C, which may not be the measured centre, were 2.01 eV too high (62%). On the hollow site, which was tried afterwards, its +1/0 level was 0.43 eV too low (13%), and its 0/−1 level 0.92 eV too high (28%). Against 46 measured levels of main-group defects in bulk crystals, placed in the middle of such stacks' channels, HSE06 gave a value for 43, and was 0.13 eV off on average (7% of the gap). That missed our marks, but beat predicting no change between like cases. Against 24 measured levels of transition metals placed likewise, HSE06 was 0.18 eV off on average (13% of the gap). That passed our check. Against 9 measured levels in insulators, which are less surely assigned, HSE06 gave a value for 7, and was 0.54 eV off on average (8% of the insulator's calculated gap), mostly too low. That missed our marks, but beat predicting no change between like cases. Against 36 measured valence offsets at insulators, HSE06 was 0.73 eV off on average (36% of their size), mostly too low. That missed our marks, but beat predicting no change between like cases. HSE06's isotropic hyperfine couplings were a median of 22% from 9 measured ones. That missed our marks, but beat predicting no change between like cases."], "members": [{"member": "1.3 Å into the 4H-SiC from interface 2, the C face, (000-1), of 4H-SiC under SiO₂ (at Si22, which was bonded to four C)", "note": "In HSE06's charge +2, +1, 0, −1 and −2 a neighbouring C has moved into the vacant site and left its own, which makes another defect. So a level between such a charge and another joins two different defects. In HSE06 these atoms have left their sites in the clean stack, by up to 3.0 Å: in charge +2 and +1, O220; in charge 0, C6 and O220. The energies and levels of such a charge include that rearrangement. In HSE06's charge 0 the defect's rebonding has left Si213 short of a bond, about 4 Å away and 1.0 Å into the amorphous SiO₂ from interface 2, the C face, (000-1), of 4H-SiC under SiO₂. A carrier on such an atom counts as staying at the defect, but the place given doesn't follow it there. In a cell of twice the area, charge +1 relaxed to other bonds, which is part of its change there.", "HSE06": 4.25, "HISS": 4.27, "TASK": 3.52, "r²SCAN": 3.51}, {"member": "3.8 Å into the 4H-SiC from interface 2, the C face, (000-1), of 4H-SiC under SiO₂ (at Si60, which was bonded to four C)", "note": "In HSE06's charge +2, +1 and 0 a neighbouring C has moved into the vacant site and left its own, which makes another defect. So a level between such a charge and another joins two different defects.", "HSE06": 2.79, "HISS": 3.22, "TASK": 2.45, "r²SCAN": 2.42}, {"member": "6.4 Å into the 4H-SiC from interface 2, the C face, (000-1), of 4H-SiC under SiO₂ (at Si86, which was bonded to four C)", "note": "In HSE06's charge +2, +1 and 0 a neighbouring C has moved into the vacant site and left its own, which makes another defect. So a level between such a charge and another joins two different defects.", "HSE06": 2.81, "HISS": 3.25, "TASK": 2.43, "r²SCAN": 2.43}], "agreement": {"margin": 0.05, "HISS against HSE06": {"on_each_member's_sign": {"agree": 3, "disagree": 0}, "on_each_pair's_order": {"agree": 2, "disagree": 0, "too_close_to_tell": 1}, "mean_difference": 0.297, "mean_absolute_difference_as_percent_of_the_mean_size": 9.0, "mean_absolute_difference_in_changes_between_members_as_percent_of_their_mean_size": 28.8}, "TASK against HSE06": {"on_each_member's_sign": {"agree": 3, "disagree": 0}, "on_each_pair's_order": {"agree": 2, "disagree": 0, "too_close_to_tell": 1}, "mean_difference": -0.483, "mean_absolute_difference_as_percent_of_the_mean_size": 14.7, "mean_absolute_difference_in_changes_between_members_as_percent_of_their_mean_size": 26.7}, "r²SCAN against HSE06": {"on_each_member's_sign": {"agree": 3, "disagree": 0}, "on_each_pair's_order": {"agree": 2, "disagree": 0, "too_close_to_tell": 1}, "mean_difference": -0.497, "mean_absolute_difference_as_percent_of_the_mean_size": 15.1, "mean_absolute_difference_in_changes_between_members_as_percent_of_their_mean_size": 25.3}}}, {"quantity": "the level −3/−4, in eV over the valence edge of 4H-SiC", "methods_and_checks": ["Plane-wave PAW DFT, with waves that fade out about a cutoff of 510 eV and end at 561, the one k-point (¼, ¼, ¼) and 0.01 eV of Gaussian smearing. The meta-GGA r²SCAN and the screened hybrid HSE06 each relaxed all the atoms, at a fixed lattice. Each cell is a periodic stack of 200 to 350 atoms or so, and a charge's images are corrected for in a model of layered dielectrics. Each charge has the lowest form that a search found near that site with the charge kept at the defect. Where a level lies outside the stack's gap, one of its charges is only metastable, and may lie several eV over a form that gives its carrier to the bands. A layer's band edges are calculated apart, in the same functional on a k-mesh, and lined up by the potential at its inner atoms. They are the bulk material's, and lack a thin layer's confinement, though a monolayer's are those of the lone sheet. A crystal's have r²SCAN's shift from spin–orbit coupling, which nothing else has, and a glass's lie in the tails of its bands. Against 10 measured levels of dangling bonds at Si and SiC under SiO₂, HSE06 was 0.58 eV off on average (28% of the gap). That failed our check, as it did no better between like cases than predicting no change. On Si its +1/0 levels were on average 0.31 eV too low (28%), and its 0/−1 levels 0.13 eV too high (12%). On SiC those of a C adatom over a second-layer C, which may not be the measured centre, were 2.01 eV too high (62%). On the hollow site, which was tried afterwards, its +1/0 level was 0.43 eV too low (13%), and its 0/−1 level 0.92 eV too high (28%). Against 46 measured levels of main-group defects in bulk crystals, placed in the middle of such stacks' channels, HSE06 gave a value for 43, and was 0.13 eV off on average (7% of the gap). That missed our marks, but beat predicting no change between like cases. Against 24 measured levels of transition metals placed likewise, HSE06 was 0.18 eV off on average (13% of the gap). That passed our check. Against 9 measured levels in insulators, which are less surely assigned, HSE06 gave a value for 7, and was 0.54 eV off on average (8% of the insulator's calculated gap), mostly too low. That missed our marks, but beat predicting no change between like cases. Against 36 measured valence offsets at insulators, HSE06 was 0.73 eV off on average (36% of their size), mostly too low. That missed our marks, but beat predicting no change between like cases. HSE06's isotropic hyperfine couplings were a median of 22% from 9 measured ones. That missed our marks, but beat predicting no change between like cases."], "members": [{"member": "1.3 Å into the 4H-SiC from interface 2, the C face, (000-1), of 4H-SiC under SiO₂ (at Si22, which was bonded to four C)", "note": "In HSE06's charge +2, +1, 0, −1 and −2 a neighbouring C has moved into the vacant site and left its own, which makes another defect. So a level between such a charge and another joins two different defects. In HSE06 these atoms have left their sites in the clean stack, by up to 3.0 Å: in charge +2 and +1, O220; in charge 0, C6 and O220. The energies and levels of such a charge include that rearrangement. In HSE06's charge 0 the defect's rebonding has left Si213 short of a bond, about 4 Å away and 1.0 Å into the amorphous SiO₂ from interface 2, the C face, (000-1), of 4H-SiC under SiO₂. A carrier on such an atom counts as staying at the defect, but the place given doesn't follow it there. In a cell of twice the area, charge +1 relaxed to other bonds, which is part of its change there.", "HSE06": 4.5, "HISS": 5.04, "TASK": 4.1}, {"member": "3.8 Å into the 4H-SiC from interface 2, the C face, (000-1), of 4H-SiC under SiO₂ (at Si60, which was bonded to four C)", "note": "In HSE06's charge +2, +1 and 0 a neighbouring C has moved into the vacant site and left its own, which makes another defect. So a level between such a charge and another joins two different defects.", "HSE06": 3.26, "HISS": 3.72, "TASK": 2.96, "r²SCAN": 2.91}, {"member": "6.4 Å into the 4H-SiC from interface 2, the C face, (000-1), of 4H-SiC under SiO₂ (at Si86, which was bonded to four C)", "note": "In HSE06's charge +2, +1 and 0 a neighbouring C has moved into the vacant site and left its own, which makes another defect. So a level between such a charge and another joins two different defects.", "HSE06": 3.27, "HISS": 3.75, "TASK": 2.94, "r²SCAN": 2.9}], "agreement": {"margin": 0.05, "HISS against HSE06": {"on_each_member's_sign": {"agree": 3, "disagree": 0}, "on_each_pair's_order": {"agree": 2, "disagree": 0, "too_close_to_tell": 1}, "mean_difference": 0.493, "mean_absolute_difference_as_percent_of_the_mean_size": 13.4, "mean_absolute_difference_in_changes_between_members_as_percent_of_their_mean_size": 6.5}, "TASK against HSE06": {"on_each_member's_sign": {"agree": 3, "disagree": 0}, "on_each_pair's_order": {"agree": 2, "disagree": 0, "too_close_to_tell": 1}, "mean_difference": -0.343, "mean_absolute_difference_as_percent_of_the_mean_size": 9.3, "mean_absolute_difference_in_changes_between_members_as_percent_of_their_mean_size": 8.1}, "r²SCAN against HSE06": {"on_each_member's_sign": {"agree": 2, "disagree": 0}, "on_each_pair's_order": {"agree": 0, "disagree": 0, "too_close_to_tell": 1}, "mean_difference": -0.36, "mean_absolute_difference_as_percent_of_the_mean_size": 11.0, "mean_absolute_difference_in_changes_between_members_as_percent_of_their_mean_size": null}}}, {"quantity": "the formation energy of charge +2, in eV, with atoms exchanged with their elements and the Fermi level at the valence edge of 4H-SiC", "methods_and_checks": ["Plane-wave PAW DFT, with waves that fade out about a cutoff of 510 eV and end at 561, the one k-point (¼, ¼, ¼) and 0.01 eV of Gaussian smearing. The meta-GGA r²SCAN and the screened hybrid HSE06 each relaxed all the atoms, at a fixed lattice. Each cell is a periodic stack of 200 to 350 atoms or so, and a charge's images are corrected for in a model of layered dielectrics. Each charge has the lowest form that a search found near that site with the charge kept at the defect. Where a level lies outside the stack's gap, one of its charges is only metastable, and may lie several eV over a form that gives its carrier to the bands. A layer's band edges are calculated apart, in the same functional on a k-mesh, and lined up by the potential at its inner atoms. They are the bulk material's, and lack a thin layer's confinement, though a monolayer's are those of the lone sheet. A crystal's have r²SCAN's shift from spin–orbit coupling, which nothing else has, and a glass's lie in the tails of its bands. Against 10 measured levels of dangling bonds at Si and SiC under SiO₂, HSE06 was 0.58 eV off on average (28% of the gap). That failed our check, as it did no better between like cases than predicting no change. On Si its +1/0 levels were on average 0.31 eV too low (28%), and its 0/−1 levels 0.13 eV too high (12%). On SiC those of a C adatom over a second-layer C, which may not be the measured centre, were 2.01 eV too high (62%). On the hollow site, which was tried afterwards, its +1/0 level was 0.43 eV too low (13%), and its 0/−1 level 0.92 eV too high (28%). Against 46 measured levels of main-group defects in bulk crystals, placed in the middle of such stacks' channels, HSE06 gave a value for 43, and was 0.13 eV off on average (7% of the gap). That missed our marks, but beat predicting no change between like cases. Against 24 measured levels of transition metals placed likewise, HSE06 was 0.18 eV off on average (13% of the gap). That passed our check. Against 9 measured levels in insulators, which are less surely assigned, HSE06 gave a value for 7, and was 0.54 eV off on average (8% of the insulator's calculated gap), mostly too low. That missed our marks, but beat predicting no change between like cases. Against 36 measured valence offsets at insulators, HSE06 was 0.73 eV off on average (36% of their size), mostly too low. That missed our marks, but beat predicting no change between like cases. HSE06's isotropic hyperfine couplings were a median of 22% from 9 measured ones. That missed our marks, but beat predicting no change between like cases."], "members": [{"member": "1.3 Å into the 4H-SiC from interface 2, the C face, (000-1), of 4H-SiC under SiO₂ (at Si22, which was bonded to four C)", "note": "In HSE06's charge +2, +1, 0, −1 and −2 a neighbouring C has moved into the vacant site and left its own, which makes another defect. So a level between such a charge and another joins two different defects. In HSE06 these atoms have left their sites in the clean stack, by up to 3.0 Å: in charge +2 and +1, O220; in charge 0, C6 and O220. The energies and levels of such a charge include that rearrangement. In HSE06's charge 0 the defect's rebonding has left Si213 short of a bond, about 4 Å away and 1.0 Å into the amorphous SiO₂ from interface 2, the C face, (000-1), of 4H-SiC under SiO₂. A carrier on such an atom counts as staying at the defect, but the place given doesn't follow it there. In a cell of twice the area, charge +1 relaxed to other bonds, which is part of its change there.", "HSE06": 0.37, "HISS": 0.23, "r²SCAN": 1.03}, {"member": "3.8 Å into the 4H-SiC from interface 2, the C face, (000-1), of 4H-SiC under SiO₂ (at Si60, which was bonded to four C)", "note": "In HSE06's charge +2, +1 and 0 a neighbouring C has moved into the vacant site and left its own, which makes another defect. So a level between such a charge and another joins two different defects.", "HSE06": 4.16, "HISS": 4.3, "r²SCAN": 4.86}, {"member": "6.4 Å into the 4H-SiC from interface 2, the C face, (000-1), of 4H-SiC under SiO₂ (at Si86, which was bonded to four C)", "note": "In HSE06's charge +2, +1 and 0 a neighbouring C has moved into the vacant site and left its own, which makes another defect. So a level between such a charge and another joins two different defects.", "HSE06": 4.11, "HISS": 4.18, "r²SCAN": 4.85}], "agreement": {"margin": 0.05, "all methods": {"on_each_member's_sign": {"agree": 3, "disagree": 0}, "on_each_pair's_order": {"agree": 2, "disagree": 0, "too_close_to_tell": 1}}, "HISS against HSE06": {"on_each_member's_sign": {"agree": 3, "disagree": 0}, "on_each_pair's_order": {"agree": 2, "disagree": 0, "too_close_to_tell": 1}, "mean_difference": 0.0233, "mean_absolute_difference_as_percent_of_the_mean_size": 4.1, "mean_absolute_difference_in_changes_between_members_as_percent_of_their_mean_size": 7.4}, "r²SCAN against HSE06": {"on_each_member's_sign": {"agree": 3, "disagree": 0}, "on_each_pair's_order": {"agree": 2, "disagree": 0, "too_close_to_tell": 1}, "mean_difference": 0.7, "mean_absolute_difference_as_percent_of_the_mean_size": 24.3, "mean_absolute_difference_in_changes_between_members_as_percent_of_their_mean_size": 2.1}}}, {"quantity": "the formation energy of charge +1, in eV, with atoms exchanged with their elements and the Fermi level at the valence edge of 4H-SiC", "methods_and_checks": ["Plane-wave PAW DFT, with waves that fade out about a cutoff of 510 eV and end at 561, the one k-point (¼, ¼, ¼) and 0.01 eV of Gaussian smearing. The meta-GGA r²SCAN and the screened hybrid HSE06 each relaxed all the atoms, at a fixed lattice. Each cell is a periodic stack of 200 to 350 atoms or so, and a charge's images are corrected for in a model of layered dielectrics. Each charge has the lowest form that a search found near that site with the charge kept at the defect. Where a level lies outside the stack's gap, one of its charges is only metastable, and may lie several eV over a form that gives its carrier to the bands. A layer's band edges are calculated apart, in the same functional on a k-mesh, and lined up by the potential at its inner atoms. They are the bulk material's, and lack a thin layer's confinement, though a monolayer's are those of the lone sheet. A crystal's have r²SCAN's shift from spin–orbit coupling, which nothing else has, and a glass's lie in the tails of its bands. Against 10 measured levels of dangling bonds at Si and SiC under SiO₂, HSE06 was 0.58 eV off on average (28% of the gap). That failed our check, as it did no better between like cases than predicting no change. On Si its +1/0 levels were on average 0.31 eV too low (28%), and its 0/−1 levels 0.13 eV too high (12%). On SiC those of a C adatom over a second-layer C, which may not be the measured centre, were 2.01 eV too high (62%). On the hollow site, which was tried afterwards, its +1/0 level was 0.43 eV too low (13%), and its 0/−1 level 0.92 eV too high (28%). Against 46 measured levels of main-group defects in bulk crystals, placed in the middle of such stacks' channels, HSE06 gave a value for 43, and was 0.13 eV off on average (7% of the gap). That missed our marks, but beat predicting no change between like cases. Against 24 measured levels of transition metals placed likewise, HSE06 was 0.18 eV off on average (13% of the gap). That passed our check. Against 9 measured levels in insulators, which are less surely assigned, HSE06 gave a value for 7, and was 0.54 eV off on average (8% of the insulator's calculated gap), mostly too low. That missed our marks, but beat predicting no change between like cases. Against 36 measured valence offsets at insulators, HSE06 was 0.73 eV off on average (36% of their size), mostly too low. That missed our marks, but beat predicting no change between like cases. HSE06's isotropic hyperfine couplings were a median of 22% from 9 measured ones. That missed our marks, but beat predicting no change between like cases."], "members": [{"member": "1.3 Å into the 4H-SiC from interface 2, the C face, (000-1), of 4H-SiC under SiO₂ (at Si22, which was bonded to four C)", "note": "In HSE06's charge +2, +1, 0, −1 and −2 a neighbouring C has moved into the vacant site and left its own, which makes another defect. So a level between such a charge and another joins two different defects. In HSE06 these atoms have left their sites in the clean stack, by up to 3.0 Å: in charge +2 and +1, O220; in charge 0, C6 and O220. The energies and levels of such a charge include that rearrangement. In HSE06's charge 0 the defect's rebonding has left Si213 short of a bond, about 4 Å away and 1.0 Å into the amorphous SiO₂ from interface 2, the C face, (000-1), of 4H-SiC under SiO₂. A carrier on such an atom counts as staying at the defect, but the place given doesn't follow it there. In a cell of twice the area, charge +1 relaxed to other bonds, which is part of its change there.", "HSE06": 1.55, "HISS": 1.55, "r²SCAN": 1.83}, {"member": "3.8 Å into the 4H-SiC from interface 2, the C face, (000-1), of 4H-SiC under SiO₂ (at Si60, which was bonded to four C)", "note": "In HSE06's charge +2, +1 and 0 a neighbouring C has moved into the vacant site and left its own, which makes another defect. So a level between such a charge and another joins two different defects.", "HSE06": 5.43, "HISS": 5.74, "r²SCAN": 5.73}, {"member": "6.4 Å into the 4H-SiC from interface 2, the C face, (000-1), of 4H-SiC under SiO₂ (at Si86, which was bonded to four C)", "note": "In HSE06's charge +2, +1 and 0 a neighbouring C has moved into the vacant site and left its own, which makes another defect. So a level between such a charge and another joins two different defects.", "HSE06": 5.35, "HISS": 5.59, "r²SCAN": 5.72}], "agreement": {"margin": 0.05, "all methods": {"on_each_member's_sign": {"agree": 3, "disagree": 0}, "on_each_pair's_order": {"agree": 2, "disagree": 0, "too_close_to_tell": 1}}, "HISS against HSE06": {"on_each_member's_sign": {"agree": 3, "disagree": 0}, "on_each_pair's_order": {"agree": 3, "disagree": 0}, "mean_difference": 0.183, "mean_absolute_difference_as_percent_of_the_mean_size": 4.5, "mean_absolute_difference_in_changes_between_members_as_percent_of_their_mean_size": 8.0}, "r²SCAN against HSE06": {"on_each_member's_sign": {"agree": 3, "disagree": 0}, "on_each_pair's_order": {"agree": 2, "disagree": 0, "too_close_to_tell": 1}, "mean_difference": 0.317, "mean_absolute_difference_as_percent_of_the_mean_size": 7.7, "mean_absolute_difference_in_changes_between_members_as_percent_of_their_mean_size": 2.3}}}, {"quantity": "the formation energy of charge 0, in eV, with atoms exchanged with their elements", "methods_and_checks": ["Plane-wave PAW DFT, with waves that fade out about a cutoff of 510 eV and end at 561, the one k-point (¼, ¼, ¼) and 0.01 eV of Gaussian smearing. The meta-GGA r²SCAN and the screened hybrid HSE06 each relaxed all the atoms, at a fixed lattice. Each cell is a periodic stack of 200 to 350 atoms or so, and a charge's images are corrected for in a model of layered dielectrics. Each charge has the lowest form that a search found near that site with the charge kept at the defect. Where a level lies outside the stack's gap, one of its charges is only metastable, and may lie several eV over a form that gives its carrier to the bands. A layer's band edges are calculated apart, in the same functional on a k-mesh, and lined up by the potential at its inner atoms. They are the bulk material's, and lack a thin layer's confinement, though a monolayer's are those of the lone sheet. A crystal's have r²SCAN's shift from spin–orbit coupling, which nothing else has, and a glass's lie in the tails of its bands. Against 10 measured levels of dangling bonds at Si and SiC under SiO₂, HSE06 was 0.58 eV off on average (28% of the gap). That failed our check, as it did no better between like cases than predicting no change. On Si its +1/0 levels were on average 0.31 eV too low (28%), and its 0/−1 levels 0.13 eV too high (12%). On SiC those of a C adatom over a second-layer C, which may not be the measured centre, were 2.01 eV too high (62%). On the hollow site, which was tried afterwards, its +1/0 level was 0.43 eV too low (13%), and its 0/−1 level 0.92 eV too high (28%). Against 46 measured levels of main-group defects in bulk crystals, placed in the middle of such stacks' channels, HSE06 gave a value for 43, and was 0.13 eV off on average (7% of the gap). That missed our marks, but beat predicting no change between like cases. Against 24 measured levels of transition metals placed likewise, HSE06 was 0.18 eV off on average (13% of the gap). That passed our check. Against 9 measured levels in insulators, which are less surely assigned, HSE06 gave a value for 7, and was 0.54 eV off on average (8% of the insulator's calculated gap), mostly too low. That missed our marks, but beat predicting no change between like cases. Against 36 measured valence offsets at insulators, HSE06 was 0.73 eV off on average (36% of their size), mostly too low. That missed our marks, but beat predicting no change between like cases. HSE06's isotropic hyperfine couplings were a median of 22% from 9 measured ones. That missed our marks, but beat predicting no change between like cases."], "members": [{"member": "1.3 Å into the 4H-SiC from interface 2, the C face, (000-1), of 4H-SiC under SiO₂ (at Si22, which was bonded to four C)", "note": "In HSE06's charge +2, +1, 0, −1 and −2 a neighbouring C has moved into the vacant site and left its own, which makes another defect. So a level between such a charge and another joins two different defects. In HSE06 these atoms have left their sites in the clean stack, by up to 3.0 Å: in charge +2 and +1, O220; in charge 0, C6 and O220. The energies and levels of such a charge include that rearrangement. In HSE06's charge 0 the defect's rebonding has left Si213 short of a bond, about 4 Å away and 1.0 Å into the amorphous SiO₂ from interface 2, the C face, (000-1), of 4H-SiC under SiO₂. A carrier on such an atom counts as staying at the defect, but the place given doesn't follow it there. In a cell of twice the area, charge +1 relaxed to other bonds, which is part of its change there.", "HSE06": 4.03, "HISS": 4.45, "r²SCAN": 3.98}, {"member": "3.8 Å into the 4H-SiC from interface 2, the C face, (000-1), of 4H-SiC under SiO₂ (at Si60, which was bonded to four C)", "note": "In HSE06's charge +2, +1 and 0 a neighbouring C has moved into the vacant site and left its own, which makes another defect. So a level between such a charge and another joins two different defects.", "HSE06": 7.43, "HISS": 7.97, "r²SCAN": 7.38}, {"member": "6.4 Å into the 4H-SiC from interface 2, the C face, (000-1), of 4H-SiC under SiO₂ (at Si86, which was bonded to four C)", "note": "In HSE06's charge +2, +1 and 0 a neighbouring C has moved into the vacant site and left its own, which makes another defect. So a level between such a charge and another joins two different defects.", "HSE06": 7.33, "HISS": 7.88, "r²SCAN": 7.31}], "agreement": {"margin": 0.05, "all methods": {"on_each_member's_sign": {"agree": 3, "disagree": 0}, "on_each_pair's_order": {"agree": 3, "disagree": 0}}, "HISS against HSE06": {"on_each_member's_sign": {"agree": 3, "disagree": 0}, "on_each_pair's_order": {"agree": 3, "disagree": 0}, "mean_difference": 0.503, "mean_absolute_difference_as_percent_of_the_mean_size": 8.0, "mean_absolute_difference_in_changes_between_members_as_percent_of_their_mean_size": 3.8}, "r²SCAN against HSE06": {"on_each_member's_sign": {"agree": 3, "disagree": 0}, "on_each_pair's_order": {"agree": 3, "disagree": 0}, "mean_difference": -0.04, "mean_absolute_difference_as_percent_of_the_mean_size": 0.6, "mean_absolute_difference_in_changes_between_members_as_percent_of_their_mean_size": 0.9}}}, {"quantity": "the formation energy of charge −1, in eV, with atoms exchanged with their elements and the Fermi level at the valence edge of 4H-SiC", "methods_and_checks": ["Plane-wave PAW DFT, with waves that fade out about a cutoff of 510 eV and end at 561, the one k-point (¼, ¼, ¼) and 0.01 eV of Gaussian smearing. The meta-GGA r²SCAN and the screened hybrid HSE06 each relaxed all the atoms, at a fixed lattice. Each cell is a periodic stack of 200 to 350 atoms or so, and a charge's images are corrected for in a model of layered dielectrics. Each charge has the lowest form that a search found near that site with the charge kept at the defect. Where a level lies outside the stack's gap, one of its charges is only metastable, and may lie several eV over a form that gives its carrier to the bands. A layer's band edges are calculated apart, in the same functional on a k-mesh, and lined up by the potential at its inner atoms. They are the bulk material's, and lack a thin layer's confinement, though a monolayer's are those of the lone sheet. A crystal's have r²SCAN's shift from spin–orbit coupling, which nothing else has, and a glass's lie in the tails of its bands. Against 10 measured levels of dangling bonds at Si and SiC under SiO₂, HSE06 was 0.58 eV off on average (28% of the gap). That failed our check, as it did no better between like cases than predicting no change. On Si its +1/0 levels were on average 0.31 eV too low (28%), and its 0/−1 levels 0.13 eV too high (12%). On SiC those of a C adatom over a second-layer C, which may not be the measured centre, were 2.01 eV too high (62%). On the hollow site, which was tried afterwards, its +1/0 level was 0.43 eV too low (13%), and its 0/−1 level 0.92 eV too high (28%). Against 46 measured levels of main-group defects in bulk crystals, placed in the middle of such stacks' channels, HSE06 gave a value for 43, and was 0.13 eV off on average (7% of the gap). That missed our marks, but beat predicting no change between like cases. Against 24 measured levels of transition metals placed likewise, HSE06 was 0.18 eV off on average (13% of the gap). That passed our check. Against 9 measured levels in insulators, which are less surely assigned, HSE06 gave a value for 7, and was 0.54 eV off on average (8% of the insulator's calculated gap), mostly too low. That missed our marks, but beat predicting no change between like cases. Against 36 measured valence offsets at insulators, HSE06 was 0.73 eV off on average (36% of their size), mostly too low. That missed our marks, but beat predicting no change between like cases. HSE06's isotropic hyperfine couplings were a median of 22% from 9 measured ones. That missed our marks, but beat predicting no change between like cases."], "members": [{"member": "1.3 Å into the 4H-SiC from interface 2, the C face, (000-1), of 4H-SiC under SiO₂ (at Si22, which was bonded to four C)", "note": "In HSE06's charge +2, +1, 0, −1 and −2 a neighbouring C has moved into the vacant site and left its own, which makes another defect. So a level between such a charge and another joins two different defects. In HSE06 these atoms have left their sites in the clean stack, by up to 3.0 Å: in charge +2 and +1, O220; in charge 0, C6 and O220. The energies and levels of such a charge include that rearrangement. In HSE06's charge 0 the defect's rebonding has left Si213 short of a bond, about 4 Å away and 1.0 Å into the amorphous SiO₂ from interface 2, the C face, (000-1), of 4H-SiC under SiO₂. A carrier on such an atom counts as staying at the defect, but the place given doesn't follow it there. In a cell of twice the area, charge +1 relaxed to other bonds, which is part of its change there.", "HSE06": 6.41, "HISS": 7.18, "r²SCAN": 5.9}, {"member": "3.8 Å into the 4H-SiC from interface 2, the C face, (000-1), of 4H-SiC under SiO₂ (at Si60, which was bonded to four C)", "note": "In HSE06's charge +2, +1 and 0 a neighbouring C has moved into the vacant site and left its own, which makes another defect. So a level between such a charge and another joins two different defects.", "HSE06": 9.5, "HISS": 10.01, "r²SCAN": 8.57}, {"member": "6.4 Å into the 4H-SiC from interface 2, the C face, (000-1), of 4H-SiC under SiO₂ (at Si86, which was bonded to four C)", "note": "In HSE06's charge +2, +1 and 0 a neighbouring C has moved into the vacant site and left its own, which makes another defect. So a level between such a charge and another joins two different defects.", "HSE06": 9.48, "HISS": 9.98, "r²SCAN": 8.55}], "agreement": {"margin": 0.05, "all methods": {"on_each_member's_sign": {"agree": 3, "disagree": 0}, "on_each_pair's_order": {"agree": 2, "disagree": 0, "too_close_to_tell": 1}}, "HISS against HSE06": {"on_each_member's_sign": {"agree": 3, "disagree": 0}, "on_each_pair's_order": {"agree": 2, "disagree": 0, "too_close_to_tell": 1}, "mean_difference": 0.593, "mean_absolute_difference_as_percent_of_the_mean_size": 7.0, "mean_absolute_difference_in_changes_between_members_as_percent_of_their_mean_size": 8.7}, "r²SCAN against HSE06": {"on_each_member's_sign": {"agree": 3, "disagree": 0}, "on_each_pair's_order": {"agree": 2, "disagree": 0, "too_close_to_tell": 1}, "mean_difference": -0.79, "mean_absolute_difference_as_percent_of_the_mean_size": 9.3, "mean_absolute_difference_in_changes_between_members_as_percent_of_their_mean_size": 13.6}}}, {"quantity": "the formation energy of charge −2, in eV, with atoms exchanged with their elements and the Fermi level at the valence edge of 4H-SiC", "methods_and_checks": ["Plane-wave PAW DFT, with waves that fade out about a cutoff of 510 eV and end at 561, the one k-point (¼, ¼, ¼) and 0.01 eV of Gaussian smearing. The meta-GGA r²SCAN and the screened hybrid HSE06 each relaxed all the atoms, at a fixed lattice. Each cell is a periodic stack of 200 to 350 atoms or so, and a charge's images are corrected for in a model of layered dielectrics. Each charge has the lowest form that a search found near that site with the charge kept at the defect. Where a level lies outside the stack's gap, one of its charges is only metastable, and may lie several eV over a form that gives its carrier to the bands. A layer's band edges are calculated apart, in the same functional on a k-mesh, and lined up by the potential at its inner atoms. They are the bulk material's, and lack a thin layer's confinement, though a monolayer's are those of the lone sheet. A crystal's have r²SCAN's shift from spin–orbit coupling, which nothing else has, and a glass's lie in the tails of its bands. Against 10 measured levels of dangling bonds at Si and SiC under SiO₂, HSE06 was 0.58 eV off on average (28% of the gap). That failed our check, as it did no better between like cases than predicting no change. On Si its +1/0 levels were on average 0.31 eV too low (28%), and its 0/−1 levels 0.13 eV too high (12%). On SiC those of a C adatom over a second-layer C, which may not be the measured centre, were 2.01 eV too high (62%). On the hollow site, which was tried afterwards, its +1/0 level was 0.43 eV too low (13%), and its 0/−1 level 0.92 eV too high (28%). Against 46 measured levels of main-group defects in bulk crystals, placed in the middle of such stacks' channels, HSE06 gave a value for 43, and was 0.13 eV off on average (7% of the gap). That missed our marks, but beat predicting no change between like cases. Against 24 measured levels of transition metals placed likewise, HSE06 was 0.18 eV off on average (13% of the gap). That passed our check. Against 9 measured levels in insulators, which are less surely assigned, HSE06 gave a value for 7, and was 0.54 eV off on average (8% of the insulator's calculated gap), mostly too low. That missed our marks, but beat predicting no change between like cases. Against 36 measured valence offsets at insulators, HSE06 was 0.73 eV off on average (36% of their size), mostly too low. That missed our marks, but beat predicting no change between like cases. HSE06's isotropic hyperfine couplings were a median of 22% from 9 measured ones. That missed our marks, but beat predicting no change between like cases."], "members": [{"member": "1.3 Å into the 4H-SiC from interface 2, the C face, (000-1), of 4H-SiC under SiO₂ (at Si22, which was bonded to four C)", "note": "In HSE06's charge +2, +1, 0, −1 and −2 a neighbouring C has moved into the vacant site and left its own, which makes another defect. So a level between such a charge and another joins two different defects. In HSE06 these atoms have left their sites in the clean stack, by up to 3.0 Å: in charge +2 and +1, O220; in charge 0, C6 and O220. The energies and levels of such a charge include that rearrangement. In HSE06's charge 0 the defect's rebonding has left Si213 short of a bond, about 4 Å away and 1.0 Å into the amorphous SiO₂ from interface 2, the C face, (000-1), of 4H-SiC under SiO₂. A carrier on such an atom counts as staying at the defect, but the place given doesn't follow it there. In a cell of twice the area, charge +1 relaxed to other bonds, which is part of its change there.", "HSE06": 9.92, "HISS": 11.18, "r²SCAN": 9.04}, {"member": "3.8 Å into the 4H-SiC from interface 2, the C face, (000-1), of 4H-SiC under SiO₂ (at Si60, which was bonded to four C)", "note": "In HSE06's charge +2, +1 and 0 a neighbouring C has moved into the vacant site and left its own, which makes another defect. So a level between such a charge and another joins two different defects.", "HSE06": 11.84, "HISS": 12.74, "r²SCAN": 10.52}, {"member": "6.4 Å into the 4H-SiC from interface 2, the C face, (000-1), of 4H-SiC under SiO₂ (at Si86, which was bonded to four C)", "note": "In HSE06's charge +2, +1 and 0 a neighbouring C has moved into the vacant site and left its own, which makes another defect. So a level between such a charge and another joins two different defects.", "HSE06": 11.93, "HISS": 12.85, "r²SCAN": 10.61}], "agreement": {"margin": 0.05, "all methods": {"on_each_member's_sign": {"agree": 3, "disagree": 0}, "on_each_pair's_order": {"agree": 3, "disagree": 0}}, "HISS against HSE06": {"on_each_member's_sign": {"agree": 3, "disagree": 0}, "on_each_pair's_order": {"agree": 3, "disagree": 0}, "mean_difference": 1.03, "mean_absolute_difference_as_percent_of_the_mean_size": 9.1, "mean_absolute_difference_in_changes_between_members_as_percent_of_their_mean_size": 17.9}, "r²SCAN against HSE06": {"on_each_member's_sign": {"agree": 3, "disagree": 0}, "on_each_pair's_order": {"agree": 3, "disagree": 0}, "mean_difference": -1.17, "mean_absolute_difference_as_percent_of_the_mean_size": 10.4, "mean_absolute_difference_in_changes_between_members_as_percent_of_their_mean_size": 21.9}}}, {"quantity": "the formation energy of charge −3, in eV, with atoms exchanged with their elements and the Fermi level at the valence edge of 4H-SiC", "methods_and_checks": ["Plane-wave PAW DFT, with waves that fade out about a cutoff of 510 eV and end at 561, the one k-point (¼, ¼, ¼) and 0.01 eV of Gaussian smearing. The meta-GGA r²SCAN and the screened hybrid HSE06 each relaxed all the atoms, at a fixed lattice. Each cell is a periodic stack of 200 to 350 atoms or so, and a charge's images are corrected for in a model of layered dielectrics. Each charge has the lowest form that a search found near that site with the charge kept at the defect. Where a level lies outside the stack's gap, one of its charges is only metastable, and may lie several eV over a form that gives its carrier to the bands. A layer's band edges are calculated apart, in the same functional on a k-mesh, and lined up by the potential at its inner atoms. They are the bulk material's, and lack a thin layer's confinement, though a monolayer's are those of the lone sheet. A crystal's have r²SCAN's shift from spin–orbit coupling, which nothing else has, and a glass's lie in the tails of its bands. Against 10 measured levels of dangling bonds at Si and SiC under SiO₂, HSE06 was 0.58 eV off on average (28% of the gap). That failed our check, as it did no better between like cases than predicting no change. On Si its +1/0 levels were on average 0.31 eV too low (28%), and its 0/−1 levels 0.13 eV too high (12%). On SiC those of a C adatom over a second-layer C, which may not be the measured centre, were 2.01 eV too high (62%). On the hollow site, which was tried afterwards, its +1/0 level was 0.43 eV too low (13%), and its 0/−1 level 0.92 eV too high (28%). Against 46 measured levels of main-group defects in bulk crystals, placed in the middle of such stacks' channels, HSE06 gave a value for 43, and was 0.13 eV off on average (7% of the gap). That missed our marks, but beat predicting no change between like cases. Against 24 measured levels of transition metals placed likewise, HSE06 was 0.18 eV off on average (13% of the gap). That passed our check. Against 9 measured levels in insulators, which are less surely assigned, HSE06 gave a value for 7, and was 0.54 eV off on average (8% of the insulator's calculated gap), mostly too low. That missed our marks, but beat predicting no change between like cases. Against 36 measured valence offsets at insulators, HSE06 was 0.73 eV off on average (36% of their size), mostly too low. That missed our marks, but beat predicting no change between like cases. HSE06's isotropic hyperfine couplings were a median of 22% from 9 measured ones. That missed our marks, but beat predicting no change between like cases."], "members": [{"member": "1.3 Å into the 4H-SiC from interface 2, the C face, (000-1), of 4H-SiC under SiO₂ (at Si22, which was bonded to four C)", "note": "In HSE06's charge +2, +1, 0, −1 and −2 a neighbouring C has moved into the vacant site and left its own, which makes another defect. So a level between such a charge and another joins two different defects. In HSE06 these atoms have left their sites in the clean stack, by up to 3.0 Å: in charge +2 and +1, O220; in charge 0, C6 and O220. The energies and levels of such a charge include that rearrangement. In HSE06's charge 0 the defect's rebonding has left Si213 short of a bond, about 4 Å away and 1.0 Å into the amorphous SiO₂ from interface 2, the C face, (000-1), of 4H-SiC under SiO₂. A carrier on such an atom counts as staying at the defect, but the place given doesn't follow it there. In a cell of twice the area, charge +1 relaxed to other bonds, which is part of its change there.", "HSE06": 14.17, "HISS": 15.45, "r²SCAN": 12.55}, {"member": "3.8 Å into the 4H-SiC from interface 2, the C face, (000-1), of 4H-SiC under SiO₂ (at Si60, which was bonded to four C)", "note": "In HSE06's charge +2, +1 and 0 a neighbouring C has moved into the vacant site and left its own, which makes another defect. So a level between such a charge and another joins two different defects.", "HSE06": 14.62, "HISS": 15.96, "r²SCAN": 12.94}, {"member": "6.4 Å into the 4H-SiC from interface 2, the C face, (000-1), of 4H-SiC under SiO₂ (at Si86, which was bonded to four C)", "note": "In HSE06's charge +2, +1 and 0 a neighbouring C has moved into the vacant site and left its own, which makes another defect. So a level between such a charge and another joins two different defects.", "HSE06": 14.74, "HISS": 16.1, "r²SCAN": 13.05}], "agreement": {"margin": 0.05, "all methods": {"on_each_member's_sign": {"agree": 3, "disagree": 0}, "on_each_pair's_order": {"agree": 3, "disagree": 0}}, "HISS against HSE06": {"on_each_member's_sign": {"agree": 3, "disagree": 0}, "on_each_pair's_order": {"agree": 3, "disagree": 0}, "mean_difference": 1.33, "mean_absolute_difference_as_percent_of_the_mean_size": 9.1, "mean_absolute_difference_in_changes_between_members_as_percent_of_their_mean_size": 14.0}, "r²SCAN against HSE06": {"on_each_member's_sign": {"agree": 3, "disagree": 0}, "on_each_pair's_order": {"agree": 3, "disagree": 0}, "mean_difference": -1.66, "mean_absolute_difference_as_percent_of_the_mean_size": 11.5, "mean_absolute_difference_in_changes_between_members_as_percent_of_their_mean_size": 12.3}}}, {"quantity": "the formation energy of charge −4, in eV, with atoms exchanged with their elements and the Fermi level at the valence edge of 4H-SiC", "methods_and_checks": ["Plane-wave PAW DFT, with waves that fade out about a cutoff of 510 eV and end at 561, the one k-point (¼, ¼, ¼) and 0.01 eV of Gaussian smearing. The meta-GGA r²SCAN and the screened hybrid HSE06 each relaxed all the atoms, at a fixed lattice. Each cell is a periodic stack of 200 to 350 atoms or so, and a charge's images are corrected for in a model of layered dielectrics. Each charge has the lowest form that a search found near that site with the charge kept at the defect. Where a level lies outside the stack's gap, one of its charges is only metastable, and may lie several eV over a form that gives its carrier to the bands. A layer's band edges are calculated apart, in the same functional on a k-mesh, and lined up by the potential at its inner atoms. They are the bulk material's, and lack a thin layer's confinement, though a monolayer's are those of the lone sheet. A crystal's have r²SCAN's shift from spin–orbit coupling, which nothing else has, and a glass's lie in the tails of its bands. Against 10 measured levels of dangling bonds at Si and SiC under SiO₂, HSE06 was 0.58 eV off on average (28% of the gap). That failed our check, as it did no better between like cases than predicting no change. On Si its +1/0 levels were on average 0.31 eV too low (28%), and its 0/−1 levels 0.13 eV too high (12%). On SiC those of a C adatom over a second-layer C, which may not be the measured centre, were 2.01 eV too high (62%). On the hollow site, which was tried afterwards, its +1/0 level was 0.43 eV too low (13%), and its 0/−1 level 0.92 eV too high (28%). Against 46 measured levels of main-group defects in bulk crystals, placed in the middle of such stacks' channels, HSE06 gave a value for 43, and was 0.13 eV off on average (7% of the gap). That missed our marks, but beat predicting no change between like cases. Against 24 measured levels of transition metals placed likewise, HSE06 was 0.18 eV off on average (13% of the gap). That passed our check. Against 9 measured levels in insulators, which are less surely assigned, HSE06 gave a value for 7, and was 0.54 eV off on average (8% of the insulator's calculated gap), mostly too low. That missed our marks, but beat predicting no change between like cases. Against 36 measured valence offsets at insulators, HSE06 was 0.73 eV off on average (36% of their size), mostly too low. That missed our marks, but beat predicting no change between like cases. HSE06's isotropic hyperfine couplings were a median of 22% from 9 measured ones. That missed our marks, but beat predicting no change between like cases."], "members": [{"member": "1.3 Å into the 4H-SiC from interface 2, the C face, (000-1), of 4H-SiC under SiO₂ (at Si22, which was bonded to four C)", "note": "In HSE06's charge +2, +1, 0, −1 and −2 a neighbouring C has moved into the vacant site and left its own, which makes another defect. So a level between such a charge and another joins two different defects. In HSE06 these atoms have left their sites in the clean stack, by up to 3.0 Å: in charge +2 and +1, O220; in charge 0, C6 and O220. The energies and levels of such a charge include that rearrangement. In HSE06's charge 0 the defect's rebonding has left Si213 short of a bond, about 4 Å away and 1.0 Å into the amorphous SiO₂ from interface 2, the C face, (000-1), of 4H-SiC under SiO₂. A carrier on such an atom counts as staying at the defect, but the place given doesn't follow it there. In a cell of twice the area, charge +1 relaxed to other bonds, which is part of its change there.", "HSE06": 18.67, "HISS": 20.49}, {"member": "3.8 Å into the 4H-SiC from interface 2, the C face, (000-1), of 4H-SiC under SiO₂ (at Si60, which was bonded to four C)", "note": "In HSE06's charge +2, +1 and 0 a neighbouring C has moved into the vacant site and left its own, which makes another defect. So a level between such a charge and another joins two different defects.", "HSE06": 17.89, "HISS": 19.69, "r²SCAN": 15.85}, {"member": "6.4 Å into the 4H-SiC from interface 2, the C face, (000-1), of 4H-SiC under SiO₂ (at Si86, which was bonded to four C)", "note": "In HSE06's charge +2, +1 and 0 a neighbouring C has moved into the vacant site and left its own, which makes another defect. So a level between such a charge and another joins two different defects.", "HSE06": 18.02, "HISS": 19.85, "r²SCAN": 15.95}], "agreement": {"margin": 0.05, "all methods": {"on_each_member's_sign": {"agree": 3, "disagree": 0}, "on_each_pair's_order": {"agree": 3, "disagree": 0}}, "HISS against HSE06": {"on_each_member's_sign": {"agree": 3, "disagree": 0}, "on_each_pair's_order": {"agree": 3, "disagree": 0}, "mean_difference": 1.82, "mean_absolute_difference_as_percent_of_the_mean_size": 10.0, "mean_absolute_difference_in_changes_between_members_as_percent_of_their_mean_size": 3.8}, "r²SCAN against HSE06": {"on_each_member's_sign": {"agree": 2, "disagree": 0}, "on_each_pair's_order": {"agree": 1, "disagree": 0}, "mean_difference": -2.06, "mean_absolute_difference_as_percent_of_the_mean_size": 11.4, "mean_absolute_difference_in_changes_between_members_as_percent_of_their_mean_size": 23.1}}}]}